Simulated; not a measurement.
{"material": "amorphous Fe₇₆B₁₆Y₈", "nominal_atomic_percent": {"B": 16.0, "Fe": 76.0, "Y": 8.0}, "how_its_cells_were_made": "The learned potential PET-OMat-S 1.0 cooled 4 melts of about 100 atoms (starting temperature 2600 to 3900 K) at 70 to 110 K/ps, with its pressure corrected to DFT's, to 45% of their starting temperature, and then to 300 K in a few ps. VASP, in r²SCAN at one k-point, with collinear spin from a ferromagnetic start, then relaxed each glass's atoms and volume at 0 K. So fast a quench leaves more disorder than a real glass has, and the composition may really crystallise or unmix.", "cell": "Number 4 of 4. One cell's values scatter about the glass's.", "atoms_in_the_cell": {"B": 16, "Fe": 76, "Y": 8}, "structure": {"method": "A learned potential's quench, relaxed in r²SCAN by VASP.", "cubic_cell_side_angstrom": 10.711, "positions_angstrom": {"B": [[3.35, 7.67, 10.33], [7.56, 8.66, 5.71], [3.92, 0.45, 8.48], [3.03, 10.43, 1.16], [10.64, 9.91, 7.67], [5.49, 9.73, 3.15], [2.16, 4.0, 5.11], [9.07, 0.81, 4.35], [5.95, 1.58, 5.53], [2.64, 1.64, 8.06], [6.65, 9.11, 4.33], [0.01, 3.14, 7.72], [5.88, 7.33, 7.76], [4.18, 6.67, 5.0], [1.63, 5.03, 10.09], [7.6, 10.32, 9.08]], "Fe": [[1.57, 2.1, 6.29], [8.7, 4.3, 6.95], [4.89, 10.43, 5.05], [8.85, 0.32, 7.76], [7.73, 2.48, 4.88], [4.58, 9.33, 7.49], [8.84, 9.51, 4.12], [4.21, 6.28, 7.09], [2.29, 1.11, 10.03], [7.25, 2.45, 7.3], [3.52, 5.68, 9.5], [4.48, 0.75, 2.75], [8.4, 2.59, 0.79], [9.38, 8.69, 6.42], [3.15, 3.92, 6.88], [2.15, 10.3, 7.33], [3.3, 9.43, 3.11], [9.24, 2.48, 8.87], [7.44, 3.93, 9.53], [2.17, 8.44, 1.2], [2.24, 1.21, 2.42], [3.52, 2.45, 4.5], [2.2, 6.25, 5.7], [2.89, 6.97, 3.3], [5.6, 5.19, 2.45], [4.08, 1.43, 6.55], [6.69, 0.6, 1.22], [9.7, 2.15, 6.14], [9.44, 4.33, 4.63], [9.41, 2.38, 3.1], [1.28, 5.98, 1.4], [5.54, 10.25, 9.66], [7.89, 5.18, 0.9], [7.15, 1.48, 9.67], [0.8, 9.46, 9.5], [5.2, 7.64, 3.4], [0.24, 0.36, 3.35], [0.97, 2.81, 3.85], [6.55, 7.15, 1.19], [6.12, 5.33, 8.21], [0.83, 8.06, 7.29], [1.7, 3.43, 8.8], [2.92, 7.86, 8.22], [6.95, 0.58, 3.59], [9.22, 8.67, 8.84], [7.45, 6.88, 9.57], [7.64, 3.92, 2.89], [7.05, 8.96, 7.73], [7.38, 9.12, 10.65], [4.47, 1.06, 0.4], [1.42, 7.17, 10.0], [7.87, 6.74, 7.03], [0.53, 4.31, 6.22], [5.24, 7.73, 9.65], [0.47, 1.12, 8.34], [5.74, 7.78, 5.8], [0.89, 5.32, 3.85], [6.12, 3.08, 0.92], [3.59, 4.85, 3.98], [5.61, 2.75, 3.31], [2.33, 0.28, 4.78], [9.35, 0.24, 10.28], [3.19, 9.64, 9.87], [6.06, 0.5, 7.56], [0.88, 10.48, 0.98], [9.91, 4.74, 2.26], [1.63, 5.7, 7.98], [7.23, 9.08, 2.32], [5.62, 5.26, 10.62], [10.66, 0.02, 5.77], [7.67, 0.11, 5.79], [10.22, 6.36, 6.17], [9.01, 0.21, 2.01], [3.28, 8.52, 5.55], [4.89, 9.18, 1.15], [4.03, 6.66, 1.24]], "Y": [[0.33, 2.69, 0.59], [5.9, 4.51, 5.55], [8.05, 6.71, 3.88], [0.67, 8.32, 4.17], [3.28, 3.75, 1.32], [9.75, 8.02, 1.07], [9.88, 5.48, 9.27], [4.73, 2.95, 8.99]]}}, "density": {"method": "The volume that VASP's r²SCAN gave after the learned potential's quench.", "known_error": "Against 31 measured amorphous metals it was 3% high on average, and its root-mean-square error in a change was 9%.", "g_per_cm3": 6.93}}